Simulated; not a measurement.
{"property": "core-level binding energies and their shifts (XPS)", "surface": "Mo(110), with half a layer of O in threefold hollows (2×1)", "species": "AlEt3 (triethylaluminium), after a reaction on the surface. It is split into C4H10Al (bonded to the surface's O) and C2H5 (bonded to the surface's Mo). Within the adsorbate 1 Al–C bond opened.", "structure_from": "r²SCAN+rVV10 in our DFT code relaxed it, after a search with a learned potential. That search was for the whole adsorbate and met this product on the way, so other products may lie lower, and the barrier to it wasn't calculated. In that functional it lies at -2.99 eV from the clean slab and the free adsorbate.", "series": ["Core levels of the products of the adsorption of compounds of Al on Mo(110), with half a layer of O in threefold hollows (2×1), changing the ligands", "Core levels of the products of the adsorption of AlEt3 on metals with adsorbed O, changing the metal, with its usual cover of O", "Core levels of the products of the adsorption of AlEt3 on the metals, nitrides and oxides that meet in selective deposition, changing the surface"], "slab": "The slab was cut from the bulk crystal, with 4 atomic layers. The lowest 2 are held at the bulk's places. Here its cell has 64 Mo, 8 O, Al, 6 C and 15 H in all, on 1.12 nm², which makes 0.89 of the added species per nm². The pattern of O is borrowed from W(110).", "definition": "A binding energy is the energy that takes one electron out of that atom's core shell, with the other electrons relaxed and the nuclei held, as in the main line of an X-ray photoelectron spectrum (XPS). It counts from the Fermi level. For a shift from a gas, the clean face's work function is added. A shift is this line less the other, so that a positive one is a higher binding energy. Its initial-state part is the change in the depth of the shell's Kohn–Sham level without a hole, and its final-state part is the rest, which is negative where the hole is better screened. Satellites, multiplets and vibrations are left out.", "method": "Plane-wave PAW DFT in VASP 6.6.1, in r²SCAN, RPBE and PBEsol, all on that one structure, with a cutoff of 450 eV, real-space projectors, Gaussian smearing of 0.15 eV, a Γ-centred 3×3 mesh, and the Coulomb kernel cut off across the vacuum. The PAW files are Mo_sv, O, Al_GW, C and H. Each energy is the difference of two self-consistent total energies, with and without the hole (ΔSCF). The hole is spherical and has no spin, and the rest of the core is frozen. The runs have no spin. The electron goes to the Fermi level. Our own classical correction, for a charge and its mirror image with the calculated dipole, takes out the repulsion of the hole's periodic images. Charges are Bader's, from critic2, and count the hole's own. They're only a rough guide to a shift, since a hole makes its atom's basin swell, and the border between two atoms of one element moves easily. So a species' gain of Bader electrons overstates what the hole draws from the slab, most of all where its atom is bonded to the surface. A bond here is a distance within about 0.4 Å of the sum of two covalent radii. For H that is 0.3 Å, so a line's fragment may be named without an H that bridges to the surface.", "scale": "The calculation gives only differences, so each functional is made to match one measured line of each element, which no shift depends on: Al 2p3/2 at 72.7 eV from the Fermi level in aluminium (as given by Preobrajenski et al., 2021); C 1s at 290.84 eV in CH4 gas (as given by Wang and Chong, 2025); Mo 3d5/2 at 227.9 eV from the Fermi level in molybdenum (as given by the X-Ray Data Booklet); O 1s at 539.9 eV in H2O gas (as given by Ozaki et al., 2016).", "known_errors": "Our lab check was on faces of metals, clean and with atoms or small molecules. r²SCAN missed 19 measured shifts of the substrate's own top atoms by 0.07 eV on average, or 20% of their mean size (RPBE by 0.06 eV and PBEsol by 0.06 eV), and by 0.1 at most, and had the right sign in 15 of the 15 of 0.2 eV or more. It missed 34 binding energies by 0.20 eV on average, or 0.05% (RPBE by 0.26 eV and PBEsol by 0.27 eV), and by 0.7 at most. In a change of those from one species or surface to another it missed by 0.29 eV, or 23% of the changes' mean size. That met our own marks. It had no case like this one, with such a species on this sort of substrate, so these values' errors may be larger. The scale of Al is set in a metallic crystal, and carries over to other materials less well. On such scales r²SCAN's binding energies of gases were off from measurements by -0.1 to +0.1 eV for Sn, -1.2 to -0.3 eV for Ti, -1.1 to -0.3 eV for Cr, +0.3 to +0.4 eV for Fe and +0.2 to +0.9 eV for Co (at most 0.3%), and no other element was tested. A distance between such a line and another element's has that error too, and shifts between like compounds should be surer. On the molecules by which we chose the PAW files, r²SCAN's shifts differed on average from those of all-electron PySCF, whose whole core relaxes, by 0.15 eV for Al (6%; 6 molecules; 0.09 eV in the final-state part alone), 0.05 eV for C (1%; 10 molecules; 0.03 eV in the final-state part alone), 0.17 eV for Mo (3%; 4 molecules; 0.04 eV in the final-state part alone) and 0.03 eV for O (2%; 8 molecules; 0.05 eV in the final-state part alone). In tests on Al, Cu or Ru, a line moved by 0.02 eV on average and 0.07 at most with the holes twice as far apart, at the same coverage (6 holes, in PBEsol); by 0.01 eV on average and 0.02 at most with a finer k-mesh (6 holes, in PBEsol); by 0.04 eV on average and 0.14 at most with a cutoff of 600 eV and exact projectors (6 holes, in r²SCAN). At the top of a tall species the holes' distance moved one by 0.11 eV. No thicker slab of a metal was tested. No shift of a surface species from a free molecule was checked against measurements, and such a one also has the error of the face's vacuum level. The lines are for this coverage, and include the field of the species in the other cells. In three PBEsol tests outside metals, a quarter of the coverage moved a line by 0.14 to 0.37 eV, or 14 to 27% of the species' change to the vacuum level. A line also depends on its structure: bonds 0.02 Å shorter moved one molecule's Hf 4f by 0.22 eV.", "substrate": {"about": "Its own lines are of a hole in a supercell of 64 atoms of the bulk crystal, at the slab's calculated lattice. The scales' crystals have lattices of their own, so even a pure metal's line can differ a little from the one that sets its scale.", "binding_energy_eV": {"Mo 3d5/2": {"r²SCAN": 227.9, "RPBE": 227.9, "PBEsol": 227.9}}, "clean_face's_work_function_eV": {"r²SCAN": 5.09, "RPBE": 4.9, "PBEsol": 5.16}, "work_function_with_the_species_in_r²SCAN_eV": 4.51}, "lines": [{"line": "Al 2p3/2", "atom": "Al1", "which_is": "Al in C4H10Al, bonded to 2 C, and to 2 O of the surface", "atoms_like_it_with_itself": 1, "bond_lengths_ang": {"C": [1.97, 1.97], "surface O": [1.87, 1.87]}, "height_over_the_clean_face's_outermost_heavy_atom_ang": 1.5, "binding_energy_eV": {"r²SCAN": 73.06, "RPBE": 73.09, "PBEsol": 72.96}, "shifts": [{"from": "free AlEt3's Al bonded to 3 C", "eV": {"r²SCAN": -0.75, "RPBE": -0.86, "PBEsol": -0.76}, "initial-state_part_in_r²SCAN_eV": 1.2, "final-state_part_in_r²SCAN_eV": -1.95}], "in_r²SCAN": {"bader_charge_without_and_with_the_hole_e": [2.34, 2.5], "species'_gain_of_bader_electrons_with_the_hole": 0.46, "correction_for_the_hole's_images_already_included_eV": -0.06}}, {"line": "C 1s", "atom": "C2", "which_is": "C in C2H5, bonded to 2 H and C, and to 2 Mo of the surface", "atoms_like_it_with_itself": 1, "bond_lengths_ang": {"H": [1.1, 1.1], "C": [1.52], "surface Mo": [2.28, 2.44]}, "height_over_the_clean_face's_outermost_heavy_atom_ang": 0.9, "binding_energy_eV": {"r²SCAN": 283.54, "RPBE": 283.62, "PBEsol": 283.71}, "shifts": [{"from": "free AlEt3's C bonded to 2 H, C and Al", "eV": {"r²SCAN": -0.73, "RPBE": -0.81, "PBEsol": -0.61}, "initial-state_part_in_r²SCAN_eV": 2.13, "final-state_part_in_r²SCAN_eV": -2.86}], "in_r²SCAN": {"bader_charge_without_and_with_the_hole_e": [-0.4, -1.2], "species'_gain_of_bader_electrons_with_the_hole": 0.61, "correction_for_the_hole's_images_already_included_eV": -0.01}}, {"line": "C 1s", "atom": "C3", "which_is": "C in C4H10Al, bonded to 2 H, C and Al", "atoms_like_it_with_itself": 2, "bond_lengths_ang": {"H": [1.1, 1.1], "C": [1.54], "Al": [1.97]}, "height_over_the_clean_face's_outermost_heavy_atom_ang": 2.2, "binding_energy_eV": {"r²SCAN": 283.16, "RPBE": 283.25, "PBEsol": 283.25}, "shifts": [{"from": "free AlEt3's C bonded to 2 H, C and Al", "eV": {"r²SCAN": -1.11, "RPBE": -1.18, "PBEsol": -1.08}, "initial-state_part_in_r²SCAN_eV": 0.69, "final-state_part_in_r²SCAN_eV": -1.8}], "in_r²SCAN": {"bader_charge_without_and_with_the_hole_e": [-0.62, -1.31], "species'_gain_of_bader_electrons_with_the_hole": 0.3, "correction_for_the_hole's_images_already_included_eV": -0.12}}, {"line": "C 1s", "atom": "C4", "which_is": "C in C2H5, bonded to 3 H and C", "atoms_like_it_with_itself": 1, "bond_lengths_ang": {"H": [1.09, 1.09, 1.1], "C": [1.52]}, "height_over_the_clean_face's_outermost_heavy_atom_ang": 1.7, "binding_energy_eV": {"r²SCAN": 284.18, "RPBE": 284.22, "PBEsol": 284.18}, "shifts": [{"from": "free AlEt3's C bonded to 3 H and C", "eV": {"r²SCAN": -1.07, "RPBE": -1.18, "PBEsol": -1.04}, "initial-state_part_in_r²SCAN_eV": 1.23, "final-state_part_in_r²SCAN_eV": -2.3}], "in_r²SCAN": {"bader_charge_without_and_with_the_hole_e": [-0.04, -1.12], "species'_gain_of_bader_electrons_with_the_hole": 0.46, "correction_for_the_hole's_images_already_included_eV": -0.04}}, {"line": "C 1s", "atom": "C5", "which_is": "C in C4H10Al, bonded to 3 H and C", "atoms_like_it_with_itself": 2, "bond_lengths_ang": {"H": [1.09, 1.09, 1.1], "C": [1.54]}, "height_over_the_clean_face's_outermost_heavy_atom_ang": 2.5, "binding_energy_eV": {"r²SCAN": 284.22, "RPBE": 284.29, "PBEsol": 284.19}, "shifts": [{"from": "free AlEt3's C bonded to 3 H and C", "eV": {"r²SCAN": -1.03, "RPBE": -1.11, "PBEsol": -1.02}, "initial-state_part_in_r²SCAN_eV": 0.8, "final-state_part_in_r²SCAN_eV": -1.83}], "in_r²SCAN": {"bader_charge_without_and_with_the_hole_e": [-0.01, -1.08], "species'_gain_of_bader_electrons_with_the_hole": 0.31, "correction_for_the_hole's_images_already_included_eV": -0.14}}, {"line": "Mo 3d5/2", "atom": "Mo6", "which_is": "surface Mo bonded to 2 O and 10 Mo, and to C of the species", "atoms_like_it_with_itself": 1, "bond_lengths_ang": {"O": [2.04, 2.23], "Mo": "2.56 to 3.23", "species C": [2.44]}, "height_over_the_clean_face's_outermost_heavy_atom_ang": -1.0, "binding_energy_eV": {"r²SCAN": 228.38, "RPBE": 228.33, "PBEsol": 228.33}, "shifts": [{"from": "the substrate's own line", "eV": {"r²SCAN": 0.48, "RPBE": 0.43, "PBEsol": 0.44}, "initial-state_part_in_r²SCAN_eV": 0.58, "final-state_part_in_r²SCAN_eV": -0.1}], "in_r²SCAN": {"bader_charge_without_and_with_the_hole_e": [0.7, 0.24], "correction_for_the_hole's_images_already_included_eV": 0.0}}, {"line": "O 1s", "atom": "O7", "which_is": "surface O bonded to 3 Mo, and to Al of the species", "atoms_like_it_with_itself": 2, "bond_lengths_ang": {"Mo": [2.09, 2.12, 2.23], "species Al": [1.87]}, "height_over_the_clean_face's_outermost_heavy_atom_ang": 0.2, "binding_energy_eV": {"r²SCAN": 530.78, "RPBE": 530.8, "PBEsol": 531.02}, "in_r²SCAN": {"bader_charge_without_and_with_the_hole_e": [-1.33, -0.88], "range_of_the_like_atoms'_initial-state_shifts_from_this_one_eV": [0.0, 0.13], "correction_for_the_hole's_images_already_included_eV": 0.0}}, {"line": "Mo 3d5/2", "atom": "Mo8", "which_is": "surface Mo bonded to O and 10 Mo, and to C of the species", "atoms_like_it_with_itself": 1, "bond_lengths_ang": {"O": [2.07], "Mo": "2.56 to 3.25", "species C": [2.28]}, "height_over_the_clean_face's_outermost_heavy_atom_ang": -1.0, "binding_energy_eV": {"r²SCAN": 228.18, "RPBE": 228.13, "PBEsol": 228.12}, "shifts": [{"from": "the substrate's own line", "eV": {"r²SCAN": 0.28, "RPBE": 0.23, "PBEsol": 0.22}, "initial-state_part_in_r²SCAN_eV": 0.36, "final-state_part_in_r²SCAN_eV": -0.08}], "in_r²SCAN": {"bader_charge_without_and_with_the_hole_e": [0.6, 0.14], "correction_for_the_hole's_images_already_included_eV": 0.0}}], "agreement_of_the_functionals": {"shifts_whose_sign_they_agree_on": 7, "shifts_whose_sign_they_disagree_on": 0, "their_mean_span": "0.11 eV, or 14% of the shifts' mean size"}, "clean_face's_top_atoms'_binding_energies_in_r²SCAN_eV": ["O bonded to 3 Mo, 0.0 Å deep: 530.12", "Mo bonded to 2 O and 10 Mo, 1.1 Å deep: 228.29", "Mo bonded to O and 10 Mo, 1.2 Å deep: 228.05", "Mo bonded to 14 Mo, 3.4 Å deep: 228.01"], "structure": {"about": "In Å, with z along the outward normal. The atoms with lines are numbered, and the rest of the species and the slab's nearest atoms follow.", "cell_ang": [[10.891, 0.0, 0.0], [-3.63, 10.268, 0.0], [0.0, 0.0, 22.0]], "atoms": ["Al1 0.00 0.00 0.00", "C2 1.71 3.44 -0.59", "C3 -1.74 -0.60 0.69", "C4 1.83 4.73 0.21", "C5 -1.79 -2.11 0.97", "Mo6 0.29 3.10 -2.53", "O7 -0.25 1.30 -1.33", "Mo8 2.84 3.15 -2.55", "H -2.75 -2.43 1.38", "H -1.63 -2.70 0.06", "H -1.01 -2.41 1.68", "H -1.92 -0.05 1.63", "H -2.59 -0.32 0.05", "C 2.88 -0.06 0.86", "C 1.46 0.31 1.28", "H 3.23 0.55 0.02", "H 3.62 0.07 1.66", "H 2.94 -1.11 0.52", "H 1.18 -0.29 2.16", "H 1.44 1.35 1.64", "H 1.19 5.53 -0.20", "H 1.47 4.58 1.24", "H 2.85 5.10 0.25", "H 0.77 2.95 -0.31", "H 2.46 2.70 -0.24", "O 0.63 -1.10 -1.37", "O -1.18 4.04 -1.48", "O 4.35 4.06 -1.47", "Mo 1.15 0.52 -2.68", "Mo -1.71 0.66 -2.73", "O -3.86 -3.64 -1.53", "Mo 1.93 5.78 -2.68", "Mo 3.75 0.65 -2.68", "O -5.69 1.47 -1.50", "Mo -0.67 5.66 -2.63", "Mo 2.04 1.87 -4.87", "Mo 1.14 4.40 -4.85", "Mo 3.87 4.41 -4.82", "Mo -0.69 1.83 -4.84", "O -4.81 -1.11 -1.52", "Mo 5.70 3.10 -2.63", "Mo -2.57 3.21 -2.69", "Mo -0.80 -1.94 -2.70", "Mo 4.80 5.65 -2.64", "Mo -1.57 4.40 -4.83", "Mo 4.77 1.86 -4.83", "Mo -3.37 -2.04 -2.64", "Mo -4.29 0.52 -2.64", "Mo 2.08 -2.03 -2.60"]}, "run_times": ["the ground state of a slab in VASP, in PBEsol and then RPBE and then r²SCAN (94 atoms): 3,613 s on 16 vCPUs (AMD EPYC).", "a core hole of a slab in VASP, in PBEsol and then RPBE and then r²SCAN, 8 runs (94 atoms): 2,361 to 4,291 s each on 16 vCPUs (AMD EPYC, Intel Xeon)."]}